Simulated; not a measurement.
{"material": "amorphous SiO₂/largely crystalline HfO₂ with an oxide layer of 50% Ga and 50% V", "family": "dipole layers between amorphous silica and largely crystalline hafnia", "design": {"dopant": "V", "codopant": "Ga", "share": 50}, "added_cations_1e14_per_cm2": {"Ga": 3.63, "V": 3.63}, "method": "Learned potentials made this structure. NEP89 quenched the two films, and PET-MAD relaxed them, and then, with every mass set to 25 u, melted the middle of the stack at 5000 K, held it at 3200 K for 4.5 ps, cooled it to 1400 K in 9 ps and then to 100 K, and relaxed it. r²SCAN at 500 eV (PAW, Γ point, dipole correction) then relaxed it for up to 12 steps, towards 0.12 eV/Å. Atoms tagged 0 stayed where the potentials put them, and those tagged 2 moved as one body. The undoped stacks' and crystalline oxides' values were calculated beforehand in the DFT code, with the same PAW files. A threshold shift is the vacuum step of a blank, which is the same stack with a layer of HfO₂, less this stack's.", "check_against_measurements": "This method missed its check: for six elements, differences between mean shifts were 0.32 V off, where 0.25 was allowed and predicting no change gives 0.44. That supports a large change's direction, and not its size. The other quantities are unchecked. No measured shift was compared for Ga. No measured shift was compared for V.", "limits": "There is no silicon channel, gate metal or fixed charge, and the layer was put at the interface by hand. The potentials have no explicit long-range electrostatics. PET-MAD's energies favour large dipoles more than r²SCAN's do, so it probably exaggerates differences between layers. The slab's free faces can set its gap. The melt's height is fixed by an assumed volume for each oxide, which the added thickness mostly repeats.", "note": "This is one small glass. Its step scatters from glass to glass by 0.6 to 1.2 V, depending on the layer, so only the mean of many is a prediction. A state's shares are as the DFT code divides it among the atoms, and another division would give other shares.", "zero_of_the_shifts": "The blank only adds HfO₂ to HfO₂, which should shift nothing, yet its vacuum step lies 0.26 ± 0.05 V from that of the stack with no layer, for an unknown cause. So the zero of these shifts is unsure by about that much, and those from the blank were mostly more negative than the measured ones. This layer's mean shift is negative from the blank and positive from the stack with no layer, so the calculation doesn't show which way it moves a threshold.", "threshold_shift_of_all_cells_V": {"mean": -0.063, "standard_error": 0.073, "cells": 124, "mean_from_the_stack_with_no_layer": 0.216}, "r2SCAN": {"vacuum_step_hafnia_less_silica_eV": -1.924, "slab_gap_eV": 1.996, "highest_filled_state_shares": {"O": 0.95, "Si": 0.0, "Hf": 0.04, "V": 0.0, "Ga": 0.0}, "lowest_empty_state_shares": {"O": 0.25, "Si": 0.0, "Hf": 0.02, "V": 0.72, "Ga": 0.0}, "threshold_shift_V": 0.353, "largest_force_left_eV_per_angstrom": 0.403, "dopants": {"Ga": {"effective_coordination_number": 3.98, "oxygen_bond_angstrom": 1.862, "share_of_its_oxygens_on_Si": 0.33, "share_of_its_oxygens_on_Hf": 0.67}, "V": {"effective_coordination_number": 4.24, "oxygen_bond_angstrom": 1.76, "share_of_its_oxygens_on_Si": 0.0, "share_of_its_oxygens_on_Hf": 0.88}}, "Si_O_Si_bridges": 44, "oxygens_on_one_Si": 8, "O_O_bonds": 0}, "structure_from_the_learned_potentials": {"cell_angstrom": [10.5, 10.5, 29.0], "elements": "O Si Si O O Si Si O O Si O O O O O O Si Si O O O O O Si O O O O O Si O O Si Si Si O O O O O Si O Si O O Si O Si O O O O O O Si Si Si O Si O Si O O O O O Si Si Si O O O O O O O Hf O O Hf Hf O Hf O Hf O O Hf O O O Hf O O Hf O Hf O O Hf O O O O Hf O O O Hf Hf O O O Hf O Hf O Hf O O O Hf O Hf O Hf O O O Hf O O Hf O O Hf O Hf O O O Hf O O O O O V Ga O Ga O O Ga V O O O O V O Ga O O V O O O", "tags": "011101101001001000001100111100000101100011010011010001100011010011011000122121121211212112122221111211222212211222212111211221121211122122112122111111111111111111111111", "positions_angstrom": [[3.617, 1.126, 7.269], [9.942, 2.347, 11.265], [6.555, 0.415, 10.9], [7.56, 0.733, 9.689], [2.63, 7.328, 5.442], [7.282, 3.988, 10.992], [3.601, 1.137, 11.04], [6.095, 4.151, 5.679], [5.802, 6.886, 10.822], [1.507, 3.139, 6.065], [9.418, 0.23, 5.896], [1.836, 8.405, 9.772], [2.141, 4.634, 5.826], [0.182, 6.115, 5.888], [6.118, 3.24, 10.129], [10.441, 2.784, 5.733], [6.279, 2.517, 5.87], [1.749, 6.162, 6.218], [7.219, 9.412, 6.748], [8.988, 1.961, 7.819], [5.067, 0.776, 10.44], [6.527, 9.339, 11.205], [2.459, 2.173, 5.168], [8.832, 9.543, 6.849], [8.513, 2.977, 10.908], [3.398, 7.618, 11.518], [8.262, 7.79, 10.224], [1.552, 5.451, 12.773], [9.32, 8.074, 6.452], [2.61, 7.685, 8.538], [4.846, 8.746, 6.209], [6.202, 2.205, 7.468], [6.778, 5.261, 6.67], [6.668, 8.095, 10.202], [9.443, 6.507, 6.824], [9.701, 1.65, 12.724], [7.064, 1.153, 12.262], [1.699, 2.822, 7.66], [9.465, 6.393, 8.456], [7.808, 2.2, 5.418], [0.298, 4.952, 11.927], [3.964, 5.069, 11.014], [3.26, 8.761, 5.986], [0.593, 3.477, 11.261], [5.09, 1.649, 5.153], [9.194, 1.832, 6.194], [2.764, 1.67, 9.754], [2.228, 8.764, 11.315], [9.324, 9.931, 8.347], [7.908, 5.322, 10.377], [3.969, 6.852, 8.852], [2.619, 8.9, 7.463], [6.53, 4.688, 8.169], [10.376, 6.096, 10.844], [8.317, 1.033, 13.288], [3.077, 2.262, 8.296], [6.088, 8.315, 7.115], [6.265, 6.781, 6.625], [9.042, 6.391, 9.984], [2.86, 10.262, 11.531], [3.602, 1.123, 5.638], [3.814, 2.265, 12.174], [8.343, 5.433, 6.325], [1.749, 6.509, 7.826], [1.224, 7.579, 14.883], [9.465, 4.672, 12.817], [5.746, 3.326, 8.546], [9.021, 0.864, 9.02], [4.237, 6.57, 10.54], [5.972, 8.356, 8.748], [3.092, 10.142, 5.135], [4.138, 3.494, 8.396], [6.293, 1.001, 18.002], [0.318, 7.806, 21.841], [0.367, 9.557, 23.796], [2.811, 7.394, 18.001], [1.733, 9.556, 22.321], [3.638, 5.983, 15.99], [1.593, 9.795, 20.141], [6.982, 2.549, 22.34], [10.16, 7.226, 19.856], [5.57, 0.804, 21.851], [5.246, 0.936, 19.796], [9.174, 0.23, 18.971], [9.574, 4.3, 23.432], [8.286, 7.99, 19.083], [8.426, 9.553, 23.861], [8.074, 2.004, 18.745], [4.509, 6.082, 19.454], [8.093, 4.299, 22.053], [0.624, 2.238, 15.548], [6.982, 6.05, 22.339], [3.168, 9.554, 23.856], [8.428, 6.053, 23.861], [1.733, 2.555, 22.318], [6.438, 9.633, 20.235], [2.23, 9.268, 18.254], [3.142, 1.669, 15.72], [6.795, 2.459, 20.261], [6.985, 9.551, 22.335], [8.985, 2.364, 16.979], [1.634, 2.545, 20.2], [5.612, 2.549, 23.812], [5.566, 4.299, 21.853], [1.732, 6.056, 22.321], [2.848, 7.806, 22.037], [3.989, 10.372, 18.608], [8.096, 7.801, 22.048], [9.572, 7.802, 23.431], [2.067, 5.871, 14.628], [5.814, 10.091, 15.556], [5.568, 7.795, 21.852], [8.426, 2.549, 23.865], [9.574, 0.802, 23.43], [5.612, 6.048, 23.812], [6.333, 7.716, 19.634], [0.316, 4.304, 21.84], [4.663, 0.627, 16.676], [8.623, 4.299, 15.451], [6.876, 5.914, 20.254], [0.369, 2.555, 23.797], [0.452, 4.25, 19.727], [0.655, 3.745, 17.752], [4.315, 4.303, 23.433], [5.611, 9.552, 23.802], [8.082, 5.449, 13.908], [1.347, 6.061, 20.191], [2.85, 0.803, 22.035], [5.545, 7.644, 17.735], [4.315, 7.802, 23.433], [7.095, 3.682, 18.028], [4.408, 2.697, 19.47], [0.467, 0.998, 19.719], [2.846, 4.308, 22.037], [0.368, 6.053, 23.798], [5.69, 4.215, 19.432], [0.321, 0.809, 21.839], [4.316, 0.802, 23.432], [9.624, 2.622, 19.831], [9.468, 5.51, 19.396], [8.099, 0.802, 22.045], [10.357, 8.635, 13.947], [3.169, 2.554, 23.848], [3.169, 6.056, 23.853], [7.799, 1.539, 14.77], [10.161, 1.218, 10.123], [1.147, 0.535, 17.719], [10.373, 3.52, 16.27], [4.503, 3.94, 12.321], [4.872, 4.748, 17.485], [7.583, 10.155, 15.32], [8.584, 9.955, 13.664], [6.239, 5.444, 15.079], [7.414, 3.056, 16.138], [4.256, 6.506, 17.795], [6.573, 4.314, 12.456], [2.946, 9.85, 16.403], [8.867, 9.267, 16.193], [0.636, 4.856, 15.434], [4.915, 4.588, 15.575], [0.925, 8.657, 12.288], [9.132, 9.2, 17.948], [3.929, 4.48, 14.069], [8.923, 7.178, 13.94], [1.728, 0.698, 15.949], [0.29, 8.34, 18.303], [0.922, 10.324, 14.781], [5.554, 2.909, 15.798]]}, "structure_after_r2SCAN": {"cell_angstrom": [10.5, 10.5, 29.0], "elements": "O Si Si O O Si Si O O Si O O O O O O Si Si O O O O O Si O O O O O Si O O Si Si Si O O O O O Si O Si O O Si O Si O O O O O O Si Si Si O Si O Si O O O O O Si Si Si O O O O O O O Hf O O Hf Hf O Hf O Hf O O Hf O O O Hf O O Hf O Hf O O Hf O O O O Hf O O O Hf Hf O O O Hf O Hf O Hf O O O Hf O Hf O Hf O O O Hf O O Hf O O Hf O Hf O O O Hf O O O O O V Ga O Ga O O Ga V O O O O V O Ga O O V O O O", "tags": "011101101001001000001100111100000101100011010011010001100011010011011000122121121211212112122221111211222212211222212111211221121211122122112122111111111111111111111111", "positions_angstrom": [[3.617, 1.126, 7.269], [9.947, 2.242, 11.292], [6.564, 0.32, 10.892], [7.533, 0.684, 9.667], [2.63, 7.328, 5.442], [7.334, 3.923, 10.975], [3.603, 1.091, 11.04], [6.095, 4.151, 5.679], [5.86, 6.776, 10.753], [1.507, 3.139, 6.065], [9.418, 0.23, 5.896], [1.855, 8.371, 9.796], [2.141, 4.634, 5.826], [0.182, 6.115, 5.888], [6.137, 3.211, 10.126], [10.441, 2.784, 5.733], [6.279, 2.517, 5.87], [1.749, 6.162, 6.218], [7.219, 9.412, 6.748], [8.988, 1.961, 7.819], [5.08, 0.728, 10.478], [6.514, 9.247, 11.2], [2.459, 2.173, 5.168], [8.832, 9.543, 6.849], [8.517, 2.862, 10.927], [3.511, 7.596, 11.49], [8.286, 7.728, 10.25], [1.654, 5.294, 12.654], [9.32, 8.074, 6.452], [2.61, 7.685, 8.538], [4.846, 8.746, 6.209], [6.202, 2.205, 7.468], [6.778, 5.261, 6.67], [6.692, 8.025, 10.179], [9.443, 6.507, 6.824], [9.72, 1.558, 12.773], [7.134, 0.977, 12.274], [1.699, 2.822, 7.66], [9.465, 6.393, 8.456], [7.808, 2.2, 5.418], [0.361, 4.83, 11.841], [3.997, 5.015, 10.933], [3.26, 8.761, 5.986], [0.62, 3.345, 11.195], [5.09, 1.649, 5.153], [9.194, 1.832, 6.194], [2.79, 1.634, 9.746], [2.3, 8.693, 11.329], [9.324, 9.931, 8.347], [7.985, 5.227, 10.345], [3.969, 6.852, 8.852], [2.619, 8.9, 7.463], [6.53, 4.688, 8.169], [10.434, 6.014, 10.808], [8.394, 0.765, 13.261], [3.077, 2.262, 8.296], [6.088, 8.315, 7.115], [6.265, 6.781, 6.625], [9.079, 6.34, 9.984], [2.855, 10.222, 11.54], [3.602, 1.123, 5.638], [3.821, 2.234, 12.163], [8.343, 5.433, 6.325], [1.749, 6.509, 7.826], [1.193, 7.075, 14.924], [9.559, 4.547, 12.761], [5.746, 3.326, 8.546], [9.001, 0.85, 9.016], [4.281, 6.525, 10.496], [5.972, 8.356, 8.748], [3.092, 10.142, 5.135], [4.138, 3.494, 8.396], [6.267, 0.151, 17.972], [0.266, 7.161, 21.79], [0.314, 8.912, 23.745], [2.661, 6.586, 18.177], [1.68, 8.91, 22.27], [3.656, 5.7, 15.992], [1.43, 9.089, 20.162], [6.929, 1.904, 22.289], [10.031, 6.576, 19.833], [5.518, 0.159, 21.8], [5.202, 0.32, 19.74], [9.175, -0.426, 18.804], [9.521, 3.655, 23.381], [8.198, 7.344, 18.887], [8.373, 8.908, 23.81], [8.059, 1.315, 18.581], [4.623, 5.498, 19.361], [8.04, 3.654, 22.002], [1.093, 1.676, 15.82], [6.929, 5.405, 22.288], [3.116, 8.909, 23.805], [8.375, 5.408, 23.81], [1.68, 1.91, 22.268], [6.467, 8.995, 20.221], [2.165, 8.509, 18.333], [3.638, 0.666, 16.017], [6.853, 1.813, 20.144], [6.932, 8.906, 22.284], [9.176, 1.923, 16.891], [1.572, 1.906, 20.138], [5.559, 1.904, 23.761], [5.514, 3.653, 21.802], [1.679, 5.411, 22.27], [2.795, 7.161, 21.986], [3.919, 9.564, 18.847], [8.044, 7.156, 21.997], [9.519, 7.157, 23.38], [2.15, 5.459, 14.542], [6.07, 9.148, 15.404], [5.515, 7.15, 21.802], [8.374, 1.904, 23.814], [9.521, 0.157, 23.379], [5.56, 5.402, 23.761], [6.283, 7.118, 19.594], [0.264, 3.659, 21.789], [4.806, -0.832, 16.781], [8.78, 3.918, 15.379], [6.885, 5.298, 20.194], [0.316, 1.91, 23.746], [0.383, 3.622, 19.696], [0.722, 3.492, 17.68], [4.262, 3.658, 23.382], [5.559, 8.906, 23.751], [8.159, 5.194, 13.922], [1.238, 5.433, 20.164], [2.798, 0.158, 21.984], [5.292, 7.45, 17.765], [4.262, 7.157, 23.382], [7.026, 2.9, 17.796], [4.468, 2.131, 19.367], [0.429, 0.34, 19.672], [2.794, 3.662, 21.986], [0.315, 5.408, 23.747], [5.746, 3.618, 19.257], [0.268, 0.164, 21.788], [4.264, 0.157, 23.381], [9.593, 1.967, 19.669], [9.372, 4.85, 19.387], [8.046, 0.156, 21.994], [10.487, 8.28, 13.982], [3.117, 1.909, 23.797], [3.117, 5.411, 23.802], [7.83, 1.054, 14.792], [10.131, 1.111, 10.153], [1.267, -0.14, 17.769], [10.563, 3.012, 16.229], [4.573, 3.882, 12.21], [5.08, 4.43, 17.307], [7.75, 9.546, 15.098], [8.776, 9.682, 13.498], [6.382, 5.631, 15.058], [7.586, 2.619, 15.968], [4.206, 6.049, 17.75], [6.652, 4.239, 12.445], [2.95, 8.843, 16.513], [9.124, 8.854, 16.04], [0.832, 4.177, 15.201], [5.159, 4.561, 15.398], [1.056, 8.459, 12.348], [9.146, 8.522, 17.795], [4.072, 4.525, 13.92], [8.952, 6.938, 13.932], [1.976, 0.122, 16.07], [0.229, 7.621, 18.254], [1.222, 9.839, 14.821], [5.902, 3.047, 15.25]]}, "run_times": ["melt and quench of 2 cells with the learned potential PET-MAD, 64 runs (168 atoms): 2,579 to 6,578 s each on 4 vCPUs (AMD EPYC, Intel Xeon).", "r²SCAN relaxation, 128 runs (168 atoms): 126 to 1,663 s each on 16 vCPUs (AMD EPYC, Intel Xeon).", "HSE06 single point, 4 runs (168 atoms): 616 to 1,709 s each on 16 vCPUs (AMD EPYC, Intel Xeon)."]}